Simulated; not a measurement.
{"formula": "TmPtSb", "space_group": "F-43m", "property": "orbital make-up of the electronic states", "method": {"name": "r²SCAN, with Löwdin's projections of the states", "program": "our DFT code", "known_error": "In our tests on 61 crystals, our DFT code and VASP agreed within 0.05 eV on a centre and 1 point on a share nine times in ten, but another choice of orbitals often changes a share by 10 to 60% of itself, and typically moves a centre by 0.1 eV, or by 0.3 for an early metal's d and 0.7 for a metal's p."}, "notes": ["Our DFT code projects the states on free atoms' orbitals, made orthogonal by Löwdin's method, and our own script averages over energy, so counts and shares are approximate.", "A shell's centre is the mean energy of the middle 80% of its filled states, over all its element's atoms, and its marks are the means around their 10% and 90% points. Its count includes its share of the bonds, so a formally empty shell has one too.", "Energies are from the valence-band top, and states are counted down to −12 eV, or −17 for Tm 5d, Sb 5s and Sb 5p. A shell may have gaps between its marks, so its centre is a mean and needn't be a level. Weight in a distant band can pull a mark far out, and the centre too.", "The shares of the highest filled and the lowest empty state are means over any states that are degenerate with them. Those within 0.3 eV can differ, since a flatter band nearby can outweigh that state.", "The d shell of Tm is wide enough to take in part of the neighbours' states, so its weight in the filled states can be too high.", "These states are calculated without spin–orbit coupling, which would split Pt 5d and Sb 5p, and could mix or swap the make-up of the band edges.", "The remaining notes are on the crystal's structure and ground state.", "Tm is calculated as trivalent, with its 4f electrons held in the core, so their moment and levels are left out. Its PAW file is pslibrary's, regenerated with an added f projector that was set by agreement with VASP.", "The ground state's band edges weren't searched for again with spin–orbit coupling, so its gap with that may be too wide. The ground state's two gaps alone don't show whether spin–orbit coupling has inverted the bands.", "With spin–orbit coupling a gap in r²SCAN is usually too narrow, unless the bands are inverted, so it needn't be nearer the real one than the gap without.", "The ground state's values with spin–orbit coupling are our DFT code's without it, plus the changes that VASP finds in r²SCAN, since our DFT code can't add it with our PAW files that hold 4f electrons in the core."], "caution": "Some of these results are doubtful; see the notes after them.", "structure": {"cell": {"a": 6.511}, "sites": [["Tm", "4a", 0, 0, 0], ["Pt", "4c", 0.25, 0.25, 0.25], ["Sb", "4b", 0.5, 0.5, 0.5]], "relaxed_in": "r²SCAN", "starting_structure": "a calculated one from the Materials Project"}, "values": {"filled_shells": {"Tm 5d": {"electrons_per_atom": 2.2, "centre_eV": -3.27, "lower_mark_eV": null, "upper_mark_eV": -1.0}, "Pt 5d": {"electrons_per_atom": 9.0, "centre_eV": -4.06, "lower_mark_eV": -5.3, "upper_mark_eV": -2.4}, "Sb 5s": {"electrons_per_atom": 1.5, "centre_eV": -10.36, "lower_mark_eV": -11.1, "upper_mark_eV": -5.7}, "Sb 5p": {"electrons_per_atom": 3.6, "centre_eV": -3.72, "lower_mark_eV": -6.1, "upper_mark_eV": -1.3}}, "shares_within_0.3_eV_of_the_valence_band_top_percent": {"Tm 5d": 64, "Sb 5p": 23, "Pt 5d": 6, "the rest": 7}, "shares_within_0.3_eV_of_the_conduction_band_bottom_percent": {"Sb 5s": 40, "Tm 5d": 17, "Sb 5p": 2, "Pt 5d": 2, "the rest": 40}, "shares_of_the_highest_filled_state_percent": {"Tm 5d": 73, "Sb 5p": 17, "Pt 5d": 2, "the rest": 8}, "shares_of_the_lowest_empty_state_percent": {"Sb 5s": 52, "the rest": 48}}, "ground_state": {"method": "r²SCAN", "program": "our DFT code", "energy_above_hull_meV_per_atom": 0, "magnetic_order_without_4f_moments": "none"}, "notes_on_the_results": {"notes": ["Part of Tm 5d lies far down, among the s bands, which pull its lower mark down to −8.0 eV, so that isn't given as a value.", "At the conduction-band bottom the band is so light that few k-points lie near it, so the shares within 0.3 eV of it may be off by 10 points.", "The rest of the states lies in shells that aren't named, such as most elements' outer s, or in no orbital, as between the atoms. At the conduction-band bottom it is so large that the named shells are a poor description. Most metals' empty p shells aren't projected on, so their neighbours' counts and shares take in part of that weight.", "The remaining notes are on the crystal's structure and ground state.", "Without spin–orbit coupling, a narrow gap in r²SCAN of a compound of Sb, Te, Hg or Tl can be too wide as well as too narrow."]}, "run_times": {"this_property": ["Our DFT code, r²SCAN single point with density of states (3 atoms, 8×8×8 k-mesh, 15×15×15 k-mesh for the density of states): 10 s on 4 vCPUs (AMD EPYC)."]}}